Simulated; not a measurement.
{"formula": "BaCuRu5O11", "space_group": "P6_3mc", "property": "altermagnetism and spin splitting", "method": {"name": "r²SCAN", "program": "dft", "known_error": "Its classing of a given order agreed with a second analysis for all 137 antiferromagnets in our tests, and r²SCAN overstated the largest splitting by 40% in the one metal that we set against photoemission (Yang et al., arXiv:2405.12575)."}, "notes": ["These values belong to the calculated collinear order, which may well not be the real one, and another order would have others.", "The remaining notes are on the crystal's structure and ground state.", "r²SCAN binds monovalent Cu in oxides too weakly against divalent Cu and the metal, by about 0.1 eV for each Cu atom in our test against measurement. So it makes Cu₂O unstable against CuO and Cu, though the real one is stable.", "r²SCAN can choose the wrong magnetic order, or give one to a crystal that really has none."], "caution": "The crystal's structure or ground state is in some doubt; see the notes after the results.", "values": {"is_altermagnet": true, "largest_spin_moment_within_a_sphere_μB": 1.01, "wave_type": "g", "mean_splitting_in_the_top_1_eV_of_filled_states_eV": 0.007, "mean_splitting_in_the_bottom_1_eV_of_empty_states_eV": 0.002, "largest_splitting_in_those_filled_states_eV": 0.072, "is_clearly_below_other_sorts_of_order": false, "best_other_order_less_best_altermagnet_meV_per_magnetic_atom": 0.6}, "structure": {"cell": {"a": 5.846, "c": 13.946}, "sites": [["Ba", "2b", "1/3", "2/3", 0], ["Cu", "2b", "1/3", "2/3", 0.485], ["Ru", "2a", 0, 0, 0.0935], ["Ru", "2a", 0, 0, 0.4001], ["Ru", "6c", 0.4929, 0.5071, 0.7446], ["O", "2b", "1/3", "2/3", 0.3193], ["O", "2b", "1/3", "2/3", 0.6575], ["O", "6c", 0.1464, 0.8536, 0.4962], ["O", "6c", 0.1704, 0.8296, 0.1679], ["O", "6c", 0.1706, 0.8294, 0.8278]], "relaxed_in": "r²SCAN", "starting_structure": "a calculated one from the Materials Project"}, "ground_state": {"method": "r²SCAN", "program": "dft", "energy_above_hull_meV_per_atom": 19, "magnetic_order": "antiferromagnetic", "kind_of_order_is_decided_in_this_method": false}, "notes_on_the_results": {"notes": ["In the calculated order, spins are parallel out to 3.58 Å, and opposed in all of the Ru1–Ru3 pairs at 3.60 Å and in none of the Ru2–Ru3 pairs at 3.64 Å. An element's sites are numbered as they come in the structure. The real crystal's pattern can be another.", "It is an altermagnet, of g-wave type. No translation or inversion takes one spin's atoms to the other's, but a sixfold screw rotation does. So the two spins' bands are split, with a sign that changes across four surfaces through Γ. Of the orders that were searched, the best that isn't an altermagnet lies within 1 meV per Cu or Ru atom of it, which is too close to rank. An order that alternates from cell to cell is no altermagnet. For each of the 3 distinct ways to double the cell, the one that is most like this order was also run, with no atom moved from this order's own relaxed structure. The lowest of those, which alternates across the (001) planes, lies 9.1 meV per Cu or Ru atom higher. The energy that is given for the best other order counts the lowest of the doubled cells too.", "The splittings leave out spin–orbit coupling, and are between each band and the same band of the other spin at its k-point. A mean splitting is over a mesh of 251 k-points that is skewed to keep off the planes where symmetry allows no splitting. The largest splitting found in the top 1 eV of the filled states is 0.072 eV, between −0.90 and −0.83 eV from the valence top, at a point near k = (0.27, 0.14, 0.22). Bands are paired in order of energy, which understates a splitting where they cross. Here k is in the reciprocal axes of the conventional cell.", "Its class and wave type belong to the distorted crystal, and can be others in space group P6_3/mmc, with which the relaxation began.", "The remaining notes are on the crystal's structure and ground state.", "The crystal's relaxation began in space group P6_3/mmc with 36 atoms in the primitive cell, and didn't keep that symmetry.", "The magnetic order is undecided, since the lowest states are too close to rank with confidence.", "Without a U, the gap in r²SCAN of a compound with moments on an open d shell can be several times too narrow.", "The ground state leaves out spin–orbit coupling, which is strong on Ru, and can change or remove the moments, and with them the order and any gap."]}, "run_times": {"this_property": ["r²SCAN single point with band energies (36 atoms, 147 k-points, bands at 125 k-points, spin-polarised): 11 min on 16 vCPUs (Intel Xeon).", "r²SCAN single point, 4 runs (spin-polarised): from 28 s (36 atoms, 144 k-points) to 2.8 min (72 atoms, 72 k-points) on 16 vCPUs (AMD EPYC), summing to 6.8 min.", "Together these used 4.7 vCPU-hours."]}}